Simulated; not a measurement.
{"formula": "EuIrGa2", "space_group": "Cmcm", "property": "Mössbauer parameters", "of": {"nucleus": "151Eu"}, "method": {"name": "r²SCAN", "program": "dft", "known_error": "In our tests its isomer shifts missed 26 measured ones by 1.3 mm/s on average, of a range of 14."}, "notes": ["The parameters are for atoms at rest. Velocities are for the γ ray of 21.54 keV. The coupling is eQVzz, for the ground level's tabulated quadrupole moment Q of +903 mb (Stone, IAEA, INDC(NDS)-0833, 2021).", "The isomer shift is against EuF₃, from the density at the nucleus by a straight line that is fitted to the measured shifts of 26 sites. It spreads the shifts of Eu(II) about half as widely again as they are measured. For Eu(III) it has held only in oxides and a fluoride. Beside Cl and Br, r²SCAN left that ion partly divalent, and its shift 4 mm/s too low. We haven't compared this nucleus's calculated couplings with measured ones.", "Spin–orbit coupling is left out, which can move the gradients at and beside Eu and Ir. In our tests it moved some heavy elements' by next to nothing, and Bi's in Bi₂Se₃ by over half.", "The gradients are those of the magnetic state, whose order, uneven filling of the orbitals or slight distortion can give a site a gradient or an asymmetry that the structure's symmetry forbids.", "In a metal, Eu that is really trivalent or of intermediate valence can come out too nearly divalent, with a shift that is several mm/s too low.", "The remaining notes are on the crystal's structure and ground state.", "r²SCAN puts Eu's filled 4f levels too high, which narrows the gap of a compound of divalent Eu or closes it, and its volume can be 5% too small. It also binds trivalent Eu too weakly, by about 0.6 eV for each Eu atom beyond its usual error, in our test against measurement.", "r²SCAN can choose the wrong magnetic order in a metal."], "values": {"sites": {"Eu": {"isomer_shift_mm_per_s": -7.0, "quadrupole_coupling_mm_per_s": -17.74, "Vzz_1e21_V_per_m2": -14.1, "asymmetry": 0.79, "Vzz_axis": "along b (towards a neighbouring Ir)"}}}, "structure": {"cell": {"a": 4.129, "b": 10.734, "c": 7.237}, "sites": [["Eu", "4c", 0, 0.0602, 0.25], ["Ir", "4c", 0, 0.7848, 0.25], ["Ga", "8f", 0, 0.3382, 0.0544]], "relaxed_in": "r²SCAN", "starting_structure": "a calculated one from the Alexandria database"}, "ground_state": {"method": "r²SCAN", "program": "dft", "energy_above_hull_meV_per_atom": 17, "magnetic_order": "ferromagnetic"}, "notes_on_the_results": {"notes": ["No hyperfine field is given, since in our tests at Eu and Gd its contact part was 3 to 8 times the whole measured field."]}, "run_times": {"this_property": ["r²SCAN single point with electric field gradients, 2 runs (8 atoms, spin-polarised): 32 s (1,344 k-points) and 2.6 min (2,520 k-points) on 16 vCPUs."]}}